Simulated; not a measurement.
{"formula": "RaCuFeCmO5", "space_group": "P4mm", "property": "magnetic ground state among collinear orders", "method": {"name": "r²SCAN+U (U = 3 eV on Cu and 2.5 eV on Fe)", "program": "dft", "known_error": "On oxides and halides with a U in our tests, it told rightly whether a magnet has a net moment or is an antiferromagnet in 158 of 184, missed measured ordered moments by 0.3 μB on average, and gave an order to 10 of 11 that really have none."}, "notes": ["The moments are spins alone, and a site's is that within a sphere whose radius is about 0.4 of its atom's shortest bond.", "A label such as O1 counts that element's sites, in the structure's order.", "The values with spin–orbit coupling rest on a further run, with no atom moved and the spins started along c. All the others leave it out.", "Nearly all the compounds of Cm and Ra from which the hull is built are copies of like elements' compounds, so a missing competing phase is likelier than usual.", "The ground state's two gaps alone don't show whether spin–orbit coupling has inverted the bands.", "In our tests on ten oxides and oxychlorides of divalent Cu, the gap in r²SCAN with a U missed measured ones by 0.4 eV on average, and was from 1.0 too narrow to 0.4 too wide.", "With spin–orbit coupling a gap in r²SCAN+U is usually too narrow, unless the bands are inverted, so it needn't be nearer the real one than the gap without.", "Where Cu is beyond divalent, the gap and the moments can be false: r²SCAN with a U gave both to LaCuO₃, whose films are paramagnetic metals (Wang et al., arXiv:2504.07369, 2025)."], "caution": "Some of these results are doubtful; see the notes after them.", "structure": {"cell": {"a": 3.934, "c": 7.929}, "sites": [["Ra", "1a", 0, 0, 0], ["Cu", "1b", 0.5, 0.5, 0.2606], ["Fe", "1b", 0.5, 0.5, 0.7213], ["Cm", "1a", 0, 0, 0.4748], ["O", "1b", 0.5, 0.5, 0.9539], ["O", "2c", 0.5, 0, 0.2856], ["O", "2c", 0.5, 0, 0.6602]], "relaxed_in": "r²SCAN+U (U = 3 eV on Cu and 2.5 eV on Fe)", "starting_structure": "a guess, made by putting other elements into another crystal's structure, with its cell estimated from like compounds, by learned potentials and a fit to DFT's volumes"}, "values": {"magnetic_order": "antiferromagnetic", "kind_of_order_is_decided_in_this_method": true, "net_moment_μB_per_formula_unit": 0.0, "site_moments_μB": {"Cu": [0.59, -0.59], "Fe": [3.7, -3.7], "Cm": [6.48, -6.48], "O1": [0.22, -0.22]}, "with_spin_orbit": {"sizes_of_spin_moments_μB": {"Cu": 0.58, "Fe": 3.69, "Cm": 6.3, "O": {"from": 0.0, "to": 0.22}}}, "without_it_on_the_same_k_points": {"sizes_of_spin_moments_μB": {"Cu": 0.59, "Fe": 3.7, "Cm": 6.48, "O": {"from": 0.0, "to": 0.22}}}, "list_of_orders": [{"order": "the ground state's order (spins opposed in half of the Cm–Fe pairs at 3.41 Å, all of the Fe–Fe pairs at 3.94 Å and half of the Cm–Fe pairs at 6.64 Å)", "energy_meV_per_magnetic_atom": -121}, {"order": "spins opposed in half of the Cm–Fe pairs at 3.41 Å, half of the Fe–Fe pairs at 3.94 Å and half of the Cm–Fe pairs at 6.64 Å", "energy_meV_per_magnetic_atom": -70}, {"order": "Cm opposed to Fe (spins opposed in all of the Cm–Fe pairs at 3.41 Å, none of the Fe–Fe pairs at 3.94 Å and all of the Cm–Fe pairs at 6.64 Å) (0.3 μB on Cu)", "energy_meV_per_magnetic_atom": -25}, {"order": "Cm opposed to Fe (spins opposed in all of the Cm–Fe pairs at 3.41 Å, none of the Fe–Fe pairs at 3.94 Å and all of the Cm–Fe pairs at 6.64 Å) (0.1 μB on Cu)", "energy_meV_per_magnetic_atom": -21}, {"order": "parallel spins (0.1 μB on Cu)", "energy_meV_per_magnetic_atom": 0}]}, "ground_state": {"method": "r²SCAN+U", "program": "dft", "energy_above_hull_meV_per_atom": 0}, "notes_on_the_results": {"notes": ["By their coarse meshes of k-points, the list's energies can be several meV off.", "Spins are opposed in half of the Cm–Cu pairs at 3.26 Å and in half of the Cm–Fe pairs at 3.40 Å. The pairs that O bridges at over 140° are Cu–O–Cu at 3.93 Å (169°), all opposed; Fe–O–Fe at 3.93 Å (152°), all opposed; and Cu–O–Fe at 4.28 Å (180°), all parallel.", "This is the lowest state found from 16 collinear starts. The list's distances and energies, per Cu or Fe or Cm atom, are from rougher runs with fewer k-points, on the structure relaxed from parallel spins. With the two compared states relaxed and with the full k-points, this state lies 122 meV per Cu or Fe or Cm atom below parallel spins. The list leaves out further states, from −25 up. In the list, the states at −70, −25, −21 and 0 are metals.", "The electrons with a U may settle in several states, and this is the lowest that a search found in this cell."]}}